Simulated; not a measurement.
{"title": "SiH₃(g) + Cl* → SiH₃Cl(g), at a surface Si atom on Cl-covered Si(111)", "sort": "abstraction by a radical", "process": "epitaxy on Si from the vapour, or its doping, pretreatment or contamination", "equation": "SiH₃(g) + Cl* → SiH₃Cl(g)", "surface": "Cl-covered Si(111): unreconstructed. Each dangling bond bears Cl. The site is a surface Si atom. In the equation, * marks a group on the surface.", "molecules": ["the silyl radical"], "series": [{"series": "abstraction by a radical, as the reaction changes (crystal: Si; face: (111); cover of the other sites: Cl; at a surface Si atom)", "what_changes": "the reaction", "here": "SiH₃(g) + Cl* → SiH₃Cl(g)"}, {"series": "abstraction by a radical, as the face changes (reaction: SiH₃(g) + Cl* → SiH₃Cl(g); crystal: Si; cover of the other sites: Cl)", "what_changes": "the face", "here": "(111), at a surface Si atom"}, {"series": "abstraction by a radical, as the crystal changes (reaction: SiH₃(g) + Cl* → SiH₃Cl(g); face: (111); cover of the other sites: Cl)", "what_changes": "the crystal", "here": "Si, at a surface Si atom"}], "method": {"slab": "The slab has 8 atomic layers, and was built at the bulk's r²SCAN+rVV10 lattice constants. Its lowest two layers are held, as is the underside's ending of H. The top's reconstruction and cover were chosen, and weren't tested against others. For this record DFT relaxed all but the 27 held atoms of the slab's 90 (Si₇₂H₉Cl₉), in a periodic cell of 11.53 by 11.53 Å at 120° (1.15 nm²) that is 32.5 Å high. Any DFT that went into making the slab beforehand, as for its lattice constants, was done in our DFT code, another plane-wave PAW code.", "dft": "Plane-wave PAW DFT in VASP 6.6.1, with a cutoff of 500 eV, a 2×2 mesh of k-points shifted from Γ by 0.5 and 0.5 of a step, Gaussian smearing of 0.02 eV and a dipole correction. Each gas is one molecule in a box, at the same cutoff. The PAW datasets are VASP's Cl_h, H_GW and Si, whose projectors are applied in real space on slabs. Structures were converged on r²SCAN+rVV10's own forces, to 0.03 eV/Å unless a doubt says otherwise, by our optimiser, in which a learned potential only chooses the next point. Each energy is then a single point from a fresh start, with its total moment held at a whole number. Where a closed shell on a slab had orbitals that polarise easily, or a narrow gap, a start with opposed moments was tried too, and a triplet if that won, if the gap was narrow or, in r²SCAN+rVV10, if one atom had filled and empty levels close together. A molecule with a small gap was tried at other total moments. Other methods began from r²SCAN+rVV10's moments, and on a slab kept an open shell's total. The lowest state is given, and that search can miss a lower one. The values in HSE06-D3(BJ), rev-vdW-DF2 and RPBE are such single points on r²SCAN+rVV10's structures, and not those methods' own minima or saddles. RPBE has no dispersion term, so can put a state that dispersion binds, as it does a large adsorbed molecule, far too high. Short launches in RPBE start each run, seed its spins, and print the charges of r²SCAN+rVV10's orbitals, which they then hold still. Their energies and forces, of which VASP can warn, aren't used.", "search": "Paths were searched with the potential PET-MAD (PET-MAD-S 1.6, learned from r²SCAN without spin), with D3(BJ) added. From 1 choice of reacting atoms it relaxed 111 poses with the bonds half made, tried to climb from 16 of them to saddles, and drove the bonds from 10 other starts, and found 26 paths, repeats included. 3 of the lowest paths were then tried in DFT. The record gives one that runs downhill from the gas if there is one, and otherwise the lowest, preferring those without side reactions. Each saddle has a negative curvature in DFT, and was followed down on both sides. A lower path, or another reaction altogether, may exist. Any barrier between the gas and the path's start wasn't searched for in DFT.", "clusters": "A value “on a cluster” is the slab's in HSE06-D3(BJ), plus the named method's less HSE06-D3(BJ)'s on H12ClSi5, which is cut from each structure around the reacting atoms, with H on its 9 cut bonds. A gas is its own cluster. Those runs are PySCF's, all-electron and scalar-relativistic (X2C), with density fitting and no counterpoise correction. The functionals are in x2c-TZVPPall with added diffuse functions, and the VV10 and rVV10 terms are evaluated on densities that were converged without them. CCSD(T) is on restricted Hartree–Fock orbitals in x2c-TZVPPall, with a frozen core, and without the empty natural orbitals that MP2 and HSE06 hardly fill. MP2 adds those orbitals and the step to x2c-QZVPPall with diffuse functions, without extrapolating. Whatever the cluster leaves out, such as most of a molecule's binding by dispersion, stays the hybrid's. As a test of the cut, the change from r²SCAN+rVV10 to HSE06-D3(BJ) in the barrier differs by 0.02 eV between cluster and slab, or 15% of that value. In six other cases, ωB97M-V's values on a cluster lay a mean 0.07 eV (6%) from its values on the whole slab in our DFT code, mostly binding more, and 0.19 eV (25%) for one adsorption.", "zero_point_terms": "They are harmonic, from the vibrations of 9 atoms at and around the reacting bonds, with all the others held. Each is for r²SCAN+rVV10's own states, and needn't suit a method whose value is between others. DFT's are from central differences of 0.03 Å, which soften the turning of an X–H, so that a free H₂'s or HF's reads up to about 200i cm⁻¹. "}, "known_errors": ["This sort of step missed our check against measurements. Against 3 measured activation energies for an H atom to take hydrogen from silicon or diamond, with zero-point terms added and the lowest of our mechanisms for each, r²SCAN+rVV10 was off by 0.15 eV on average (131% of their mean size), and too low in each. Most of that error is diamond's, as silicon has almost no barrier. These checks, and any counts of repeated searches, are from calculations in our DFT code, another code. On our DFT code's structures for 81 cases, VASP's barriers and energies differed from that code's by a mean 0.016 eV in r²SCAN+rVV10 (1.4% of their mean size), by 0.009 eV or less in HSE06-D3(BJ) and RPBE (under 1%), and by 0.031 eV in rev-vdW-DF2 (3%). In the 38 quickest of 64 cases that were repeated whole, r²SCAN+rVV10's values differed by a median 0.013 eV (1%). But three of those searches ended with another path or site, and had values up to fourfold, or 1.5 eV, apart.", "In 94 random steps of this kind, a second search with two to four times the tries found a path more than 0.1 eV lower, or one with no barrier, in 6, where barriers averaged 1.0 eV. Six slower ones hadn't ended, and neither search can find a mechanism that wasn't among its routes.", "In our DFT code, a finer k-mesh moved barriers and reaction energies by under 0.01 eV on average (under 1%), and by 0.17 eV at most.", "Energies are electronic ones, extrapolated to no smearing, with no zero-point, thermal or entropy terms and no spin–orbit coupling. They hold for this slab and coverage, and the slab's size wasn't varied for this case."], "doubts": ["Some of these results are doubtful; see the notes after them."], "reacting_bonds": {"site_and_mechanism": "the radical bonds to the Cl atom", "bonds_to_form": ["Si91–Cl89"], "bonds_to_break": ["Si5–Cl89"]}, "outcome": "One saddle was found on the path. The path's largest rise is from the path's end to the products apart.", "values": [{"quantity": "barrier", "definition": "The energy of the saddle less that of the path's start.", "eV": {"r²SCAN+rVV10": 0.13, "CCSD(T) on a cluster": 0.33, "HSE06-D3(BJ)": 0.18, "rev-vdW-DF2": 0.02, "RPBE": 0.15, "ωB97M-V on a cluster": 0.28}, "agreement": "The slab's 3 methods with dispersion span 0.16 eV, or 123% of r²SCAN+rVV10's value.", "zero_point_term_to_add_eV": {"r²SCAN+rVV10": 0.0}}, {"quantity": "saddle's energy from the gas", "definition": "The energy of the saddle less that of the reactants apart. It's negative where the saddle lies below the gas's level.", "eV": {"r²SCAN+rVV10": -0.02, "CCSD(T) on a cluster": 0.16, "HSE06-D3(BJ)": -0.02, "rev-vdW-DF2": -0.14, "RPBE": 0.2, "ωB97M-V on a cluster": 0.12}, "agreement": "The slab's 3 methods with dispersion agree on the sign, and span 0.12 eV.", "zero_point_term_to_add_eV": {"r²SCAN+rVV10": 0.02}}, {"quantity": "reverse barrier", "definition": "The energy of the saddle less that of the path's end.", "eV": {"r²SCAN+rVV10": 0.79, "CCSD(T) on a cluster": 1.05, "HSE06-D3(BJ)": 0.89, "rev-vdW-DF2": 0.68, "RPBE": 0.87, "ωB97M-V on a cluster": 1.03}, "agreement": "The slab's 3 methods with dispersion span 0.21 eV, or 27% of r²SCAN+rVV10's value.", "zero_point_term_to_add_eV": {"r²SCAN+rVV10": -0.08}}, {"quantity": "largest rise", "definition": "Each method's own largest rise from one state to a later one, between the reactants and the products, among the states that it calculated. In r²SCAN+rVV10 it's from the path's end to the products apart.", "eV": {"r²SCAN+rVV10": 0.3, "CCSD(T) on a cluster": 0.33, "HSE06-D3(BJ)": 0.38, "rev-vdW-DF2": 0.33, "RPBE": 0.2, "ωB97M-V on a cluster": 0.34}, "agreement": "The slab's 3 methods with dispersion span 0.08 eV, or 27% of r²SCAN+rVV10's value.", "zero_point_term_to_add_eV": {"r²SCAN+rVV10": -0.01}}, {"quantity": "adsorption energy", "definition": "The energy of the path's start less that of the reactants apart. It's negative where the gas binds, before it reacts. Only places near the reacting sites were searched.", "eV": {"r²SCAN+rVV10": -0.15, "CCSD(T) on a cluster": -0.16, "HSE06-D3(BJ)": -0.19, "rev-vdW-DF2": -0.17, "RPBE": 0.06, "ωB97M-V on a cluster": -0.16}, "agreement": "The slab's 3 methods with dispersion agree on the sign, and span 0.04 eV, or 27% of r²SCAN+rVV10's value. RPBE, without dispersion, has the opposite sign to r²SCAN+rVV10.", "zero_point_term_to_add_eV": {"r²SCAN+rVV10": 0.03}}, {"quantity": "reaction energy", "definition": "The energy of the products apart less that of the reactants apart. It's negative where the step releases energy. The surface after was relaxed from this path's end, and may not be in its lowest form.", "eV": {"r²SCAN+rVV10": -0.51, "CCSD(T) on a cluster": -0.56, "HSE06-D3(BJ)": -0.53, "rev-vdW-DF2": -0.5, "RPBE": -0.81, "ωB97M-V on a cluster": -0.57}, "agreement": "The slab's 3 methods with dispersion agree on the sign, and span 0.03 eV, or 6% of r²SCAN+rVV10's value. RPBE, without dispersion, has the same sign as r²SCAN+rVV10.", "zero_point_term_to_add_eV": {"r²SCAN+rVV10": 0.09}}, {"quantity": "reaction energy before anything leaves", "definition": "The energy of the path's end less that of the reactants apart.", "eV": {"r²SCAN+rVV10": -0.8, "CCSD(T) on a cluster": -0.89, "HSE06-D3(BJ)": -0.91, "rev-vdW-DF2": -0.83, "RPBE": -0.67, "ωB97M-V on a cluster": -0.91}, "agreement": "The slab's 3 methods with dispersion agree on the sign, and span 0.11 eV, or 14% of r²SCAN+rVV10's value. RPBE, without dispersion, has the same sign as r²SCAN+rVV10.", "zero_point_term_to_add_eV": {"r²SCAN+rVV10": 0.1}}, {"quantity": "desorption energy of what leaves", "definition": "The energy of the products apart less that of the path's end. It includes the surface's relaxation afterwards, and no barrier to it was searched for.", "eV": {"r²SCAN+rVV10": 0.3, "CCSD(T) on a cluster": 0.32, "HSE06-D3(BJ)": 0.38, "rev-vdW-DF2": 0.33, "RPBE": -0.14, "ωB97M-V on a cluster": 0.34}, "agreement": "The slab's 3 methods with dispersion agree on the sign, and span 0.08 eV, or 27% of r²SCAN+rVV10's value. RPBE, without dispersion, has the opposite sign to r²SCAN+rVV10.", "zero_point_term_to_add_eV": {"r²SCAN+rVV10": -0.01}}], "rate_constants": {"about": "log₁₀ of rates in s⁻¹ over one saddle at one site, by harmonic transition-state theory. Each takes its method's energies, and r²SCAN+rVV10's quantum vibrations of the atoms that the zero-point terms cover, with those under 50 cm⁻¹ raised to that. The spread is that of the methods with dispersion. It isn't the whole error, since tunnelling, other paths, anharmonic motion and the other atoms' entropy are left out. None is given where a barrier is too low for the theory, or from a molecule that the method binds by under 3kT. They haven't been checked against measurements, and aren't rates of growth or etching.", "tables": [{"of": "From the gas over the saddle. It's for a free site and an ideal gas at 1 Torr, and holds while adsorbed molecules mostly desorb again. None is given where they would mostly fill the site.", "rates": [{"celsius": 400, "log10_per_second": {"r²SCAN+rVV10": 3.6, "CCSD(T) on a cluster": 2.3, "HSE06-D3(BJ)": 3.6, "rev-vdW-DF2": 4.6, "RPBE": 2.0, "ωB97M-V on a cluster": 2.7}, "spread_in_decades": 2.3}, {"celsius": 600, "log10_per_second": {"r²SCAN+rVV10": 3.8, "CCSD(T) on a cluster": 2.8, "HSE06-D3(BJ)": 3.8, "rev-vdW-DF2": 4.6, "RPBE": 2.6, "ωB97M-V on a cluster": 3.1}, "spread_in_decades": 1.8}, {"celsius": 800, "log10_per_second": {"r²SCAN+rVV10": 4.0, "CCSD(T) on a cluster": 3.2, "HSE06-D3(BJ)": 4.0, "rev-vdW-DF2": 4.6, "RPBE": 3.0, "ωB97M-V on a cluster": 3.4}, "spread_in_decades": 1.4}, {"celsius": 1000, "log10_per_second": {"r²SCAN+rVV10": 4.1, "CCSD(T) on a cluster": 3.4, "HSE06-D3(BJ)": 4.1, "rev-vdW-DF2": 4.6, "RPBE": 3.3, "ωB97M-V on a cluster": 3.6}, "spread_in_decades": 1.2}]}, {"of": "Backwards from the path's end over the saddle. The molecule can desorb instead, so this doesn't rank gases by how readily they react.", "rates": [{"celsius": 400, "log10_per_second": {"r²SCAN+rVV10": 7.7, "CCSD(T) on a cluster": 5.7, "HSE06-D3(BJ)": 6.9, "rev-vdW-DF2": 8.5, "RPBE": null, "ωB97M-V on a cluster": 5.9}, "spread_in_decades": 2.8}, {"celsius": 600, "log10_per_second": {"r²SCAN+rVV10": 9.0, "CCSD(T) on a cluster": 7.5, "HSE06-D3(BJ)": 8.4, "rev-vdW-DF2": 9.6, "RPBE": null, "ωB97M-V on a cluster": 7.6}, "spread_in_decades": 2.1}, {"celsius": 800, "log10_per_second": {"r²SCAN+rVV10": 9.9, "CCSD(T) on a cluster": 8.6, "HSE06-D3(BJ)": 9.4, "rev-vdW-DF2": 10.4, "RPBE": null, "ωB97M-V on a cluster": 8.7}, "spread_in_decades": 1.8}, {"celsius": 1000, "log10_per_second": {"r²SCAN+rVV10": null, "CCSD(T) on a cluster": null, "HSE06-D3(BJ)": 10.0, "rev-vdW-DF2": null, "RPBE": null, "ωB97M-V on a cluster": 9.5}}]}]}, "notes": ["In the potential, 9 of the 26 paths that were found reached the product with no saddle.", "HSE06-D3(BJ)'s exact exchange is on VASP's coarser grid (PRECFOCK = Fast). "], "states": {"about": "All of these are r²SCAN+rVV10's, unless a key names another method. An atom's number is its place in the cell, and a bonded neighbour is any atom within about 1.3 times the sum of the covalent radii, which at a saddle can be a mere contact. Energies count from the surface before the step, with any arriving gas far away. An imaginary wavenumber is from DFT's curvature along a direction that the optimiser's model gave, so its size is roughly a lower limit. Stiff vibrations are the harmonic ones above 1300 cm⁻¹, of the atoms around the reacting bonds alone. An atom's moment is that within its Voronoi cell. A slab's gap and edges are those of the whole thin slab at its k-points, surface states and underside included, so they aren't the material's own. Those points omit Γ, so they can overstate even the slab's gap, and serve only to compare states. Where a molecule has no bound empty level, its LUMO is a state of its box. The dipole is the whole cell's, and is positive where its positive end is on top. Bader's charges are left out where their basins were doubtful, and on a slab with covalent bonds between like atoms, where their signs can mislead. Hirshfeld's are on another scale, and are usually several times smaller. ", "in_order": [{"state": "the surface before the step", "is": "a minimum", "lengths_Å": {"Si5–Cl89": 2.06}, "bonded_neighbours_Å": {"Si5": "Cl89 2.06, Si14 2.35, Si18 2.35, Si17 2.35", "Cl89": "Si5 2.06"}, "hirshfeld_charges_e": {"Si5": 0.1, "Cl89": -0.08}, "gap_eV": {"r²SCAN+rVV10": 1.19, "HSE06-D3(BJ)": 1.62}, "band_edges_from_the_vacuum_eV": {"r²SCAN+rVV10": {"highest_filled": -6.01, "lowest_empty": -4.82}, "HSE06-D3(BJ)": {"highest_filled": -6.32, "lowest_empty": -4.7}}, "dipole_e_Å": -0.69}, {"state": "the arriving gas", "is": "a molecule of SiH₃", "stiff_vibrations_per_cm": [2203, 2241, 2242], "bonded_neighbours_Å": {"Si91": "H94 1.48, H92 1.48, H93 1.48"}, "hirshfeld_charges_e": {"Si91": 0.22}, "moments_muB": {"molecule": 1.0, "Si91": 0.73}, "homo_lumo_gap_eV": {"r²SCAN+rVV10": 2.7, "HSE06-D3(BJ)": 3.1}}, {"state": "the path's start", "is": "a minimum", "energy_eV": -0.15, "lengths_Å": {"Si91–Cl89": 3.62, "Si5–Cl89": 2.06}, "stiff_vibrations_per_cm": [2197, 2236, 2237], "bonded_neighbours_Å": {"Si5": "Cl89 2.06, Si18 2.35, Si14 2.35, Si17 2.35", "Cl89": "Si5 2.06", "Si91": "H92 1.48, H93 1.48, H94 1.48"}, "hirshfeld_charges_e": {"Si5": 0.09, "Cl89": -0.07, "Si91": 0.2}, "moments_muB": {"cell": 1.0, "Si91": 0.69}, "gap_eV": {"r²SCAN+rVV10": 0.8, "HSE06-D3(BJ)": 1.22}, "dipole_e_Å": -0.69}, {"state": "the saddle", "is": "a saddle", "energy_eV": -0.02, "lengths_Å": {"Si91–Cl89": 2.65, "Si5–Cl89": 2.19}, "angles_deg": {"Si5–Cl89–Si91": 162}, "stiff_vibrations_per_cm": [2209, 2253, 2265], "bonded_neighbours_Å": {"Si5": "Cl89 2.19, Si18 2.34, Si17 2.34, Si14 2.34", "Cl89": "Si5 2.19, Si91 2.65", "Si91": "H93 1.48, H92 1.48, H94 1.48, Cl89 2.65"}, "hirshfeld_charges_e": {"Si5": 0.07, "Cl89": -0.08, "Si91": 0.26}, "moments_muB": {"cell": 1.0, "Si91": 0.43, "Si5": 0.19}, "gap_eV": {"r²SCAN+rVV10": 0.43, "HSE06-D3(BJ)": 0.65}, "dipole_e_Å": -0.49}, {"state": "the path's end", "is": "a minimum", "energy_eV": -0.8, "lengths_Å": {"Si91–Cl89": 2.06, "Si5–Cl89": 3.48}, "stiff_vibrations_per_cm": [2242, 2256, 2262], "bonded_neighbours_Å": {"Si5": "Si14 2.33, Si18 2.33, Si17 2.33", "Cl89": "Si91 2.06", "Si91": "H92 1.48, H93 1.48, H94 1.48, Cl89 2.06"}, "hirshfeld_charges_e": {"Si5": 0.04, "Cl89": -0.1, "Si91": 0.31}, "moments_muB": {"cell": 1.0, "Si5": 0.64}, "gap_eV": {"r²SCAN+rVV10": 1.08, "HSE06-D3(BJ)": 1.44}, "dipole_e_Å": -0.47}, {"state": "the surface after the step", "is": "a minimum", "bonded_neighbours_Å": {"Si5": "Si14 2.33, Si18 2.33, Si17 2.33"}, "hirshfeld_charges_e": {"Si5": 0.04}, "moments_muB": {"cell": 1.0, "Si5": 0.68}, "gap_eV": {"r²SCAN+rVV10": 1.09, "HSE06-D3(BJ)": 1.51}, "band_edges_from_the_vacuum_eV": {"r²SCAN+rVV10": {"highest_filled": -5.97, "lowest_empty": -4.88}, "HSE06-D3(BJ)": {"highest_filled": -6.31, "lowest_empty": -4.8}}, "dipole_e_Å": -0.66}, {"state": "the leaving gas", "is": "a molecule of SiH₃Cl", "lengths_Å": {"Si91–Cl89": 2.05}, "stiff_vibrations_per_cm": [2244, 2256, 2257], "bonded_neighbours_Å": {"Cl89": "Si91 2.05", "Si91": "H94 1.48, H93 1.48, H92 1.48, Cl89 2.05"}, "hirshfeld_charges_e": {"Cl89": -0.13, "Si91": 0.34}, "homo_lumo_gap_eV": {"r²SCAN+rVV10": 7.32, "HSE06-D3(BJ)": 7.89}}]}, "structures": {"about": "Positions in Å of the reacting groups and the atoms that hold them, with the vacuum along +z. The slab is periodic in its plane, so two bonded atoms may be printed a cell apart. The minima and saddles are r²SCAN+rVV10's.", "the path's start": "Si5 1.93 5.55 17.66; Si14 1.93 3.33 16.89; Si17 0.00 6.66 16.89; Si18 3.85 6.66 16.89; Cl89 1.92 5.54 19.72; Si91 2.55 3.89 22.88; H92 1.99 2.60 22.39; H93 3.98 4.04 22.51; H94 2.35 4.05 24.34", "the saddle": "Si5 1.93 5.55 17.65; Si14 1.93 3.33 16.90; Si17 0.01 6.65 16.89; Si18 3.84 6.65 16.89; Cl89 1.98 5.46 19.84; Si91 2.44 4.66 22.32; H92 1.82 3.32 22.32; H93 3.91 4.61 22.35; H94 1.87 5.55 23.35", "the path's end": "Si5 1.93 5.54 17.62; Si14 1.93 3.33 16.90; Si17 0.01 6.65 16.90; Si18 3.84 6.65 16.90; Cl89 1.79 5.73 21.09; Si91 2.56 4.39 22.45; H92 1.93 3.08 22.23; H93 4.02 4.31 22.25; H94 2.25 4.90 23.80"}, "notes_on_the_results": {"doubts": ["One of the potential's lowest adsorbed complexes reacted as DFT relaxed it, by this step or another, so there may be a way with no barrier, or a deeper well before the saddle."]}, "run_times": ["relaxations with the learned potential PET-MAD and D3(BJ) (90 atoms): 24 s on 8 vCPUs (AMD EPYC).", "search for the step's paths with the learned potential PET-MAD and D3(BJ) (94 atoms): 2,429 s on 16 vCPUs (AMD EPYC).", "single points of a molecule or a capped cluster in HSE06-D3(BJ), ωB97M-V, r²SCAN+rVV10, in a triple-zeta basis, in PySCF, 7 runs (4 to 18 atoms): 24 to 301 s each on 8 vCPUs (AMD EPYC).", "CCSD(T) of a molecule or a capped cluster in a triple-zeta basis, with MP2 in a quadruple-zeta one, in PySCF, 3 runs (4 to 14 atoms): 15 to 117 s each on 8 vCPUs (AMD EPYC, Intel Xeon).", "CCSD(T) of a molecule or a capped cluster in a triple-zeta basis, with MP2 in a quadruple-zeta one, in PySCF, 4 runs (13 to 18 atoms): 156 to 1,364 s each on 16 vCPUs (AMD EPYC)."]}